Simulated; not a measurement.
{"formula": "Ni6Zn5Sn", "space_group": "Cmmm", "property": "Bader charges", "method": {"name": "r²SCAN, with Bader's analysis of the density", "program": "our DFT code", "known_error": "In our tests on over 100 crystals, our DFT code's and VASP's mean charges of an element differed by 0.01 e in the median, and by about 0.3 e at most, in perchlorates, where our DFT code's match a calculation with all the electrons."}, "notes": ["A Bader charge is not an oxidation state: in a salt it's usually smaller, and in an alloy it also counts how the atoms share the space.", "Our own script averages the atoms' charges, and gives any maximum of the density on a bond between two like atoms of a non-metal or metalloid to those atoms.", "Electrons between the atoms, as in an electride, count as an atom's unless the density has a maximum there.", "The values leave out spin–orbit coupling."], "values": {"mean_charges_e": {"Ni": -0.26, "Zn": 0.24, "Sn": 0.36}, "mean_basin_volumes_Å3": {"Ni": 12.3, "Zn": 11.4, "Sn": 15.9}}, "structure": {"cell": {"a": 3.849, "b": 11.555, "c": 6.587}, "sites": [["Ni", "4k", 0, 0, 0.2385], ["Ni", "8n", 0, 0.3315, 0.2408], ["Zn", "2b", 0.5, 0, 0], ["Zn", "4i", 0, 0.1666, 0], ["Zn", "4j", 0, 0.1745, 0.5], ["Sn", "2c", 0.5, 0, 0.5]], "relaxed_in": "r²SCAN", "starting_structure": "a calculated one from the Alexandria database"}, "ground_state": {"method": "r²SCAN", "program": "our DFT code", "energy_above_hull_meV_per_atom": 35, "magnetic_order": "none"}, "run_times": {"this_property": ["Our DFT code, r²SCAN single point with Bader charges (12 atoms, 600 k-points): 85 s on 4 vCPUs (AMD EPYC)."]}}